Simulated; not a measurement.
{"formula": "ScTi3S6", "space_group": "P-1", "property": "magnetic moments under pressure", "method": {"name": "r²SCAN, from cells of slightly less and more volume with the shape and atoms relaxed, at 0 K", "program": "dft", "known_error": "In our tests of r²SCAN on three strongly magnetic metals, the net moment's fall with pressure was within 12% of the measured one in two of them, but three times too small in YFe₂, and in 29 crystals whose d ln m/d ln V was 1 or more, another meta-GGA found no magnetic order in half, and typically differed by a factor of two in the rest."}, "caution": "The crystal's structure or ground state is in some doubt; see the notes after the results.", "structure": {"cell": {"a": 5.995, "b": 6.013, "c": 7.017, "alpha": 65.45, "beta": 65.17, "gamma": 60.19}, "sites": [["Sc", "1a", 0, 0, 0], ["Ti", "1h", 0.5, 0.5, 0.5], ["Ti", "2i", 0.1605, 0.1911, 0.4892], ["S", "2i", 0.0909, 0.4174, 0.742], ["S", "2i", 0.2401, 0.9074, 0.2702], ["S", "2i", 0.4183, 0.762, 0.732]], "relaxed_in": "r²SCAN", "starting_structure": "a calculated one from the Open Quantum Materials Database"}, "values": {"log_moment_slope_with_log_volume": 2.74, "hydrostatic_bulk_modulus_GPa": 64.9}, "ground_state": {"method": "r²SCAN", "program": "dft", "energy_above_hull_meV_per_atom": 29, "magnetic_order": "antiferromagnetic"}, "notes_on_the_results": {"notes": ["With 2% less and more volume (steps of 0.02 in ln V), and the shape and atoms relaxed, in the same magnetic order, the pressure changes by +1.34 and −1.25 GPa, which is a bulk modulus of 64.9 GPa. Each 1% of volume changes a by 0.31%, b by 0.37% and c by 0.29%, and the angles too.", "The integral of the spin density's size, which is 0.26 μB per atom, changes by −6.01% when squeezed and by +4.95% when stretched, so d ln m/d ln V is 2.74.", "The remaining notes are on the crystal's structure and ground state.", "The crystal's relaxation began in space group R-3 with 10 atoms in the primitive cell, and didn't keep that symmetry.", "DFT often gives a metal weak moments that the real one lacks, so this one's may not be real.", "Against the structure on which the magnetic orders were first compared, the lowest one's relaxation shifts atoms by up to 0.11 Å.", "The ground state's bands, in r²SCAN, touch or overlap only slightly, and that functional can close a real gap."]}, "run_times": {"this_property": ["r²SCAN relaxation in a fixed cell, 9 runs (20 atoms, 240 k-points, spin-polarised): from 79 s (3 steps) to 10 min (5 steps) on 16 vCPUs, summing to 47 min."]}}